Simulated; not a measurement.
{"formula": "InAl3As4", "space_group": "P-43m", "property": "a dopant's or impurity's charge states, levels and formation energy", "of": {"defect": "Na on Al's site"}, "series": ["Guests on Al's site in InAl3As4 (P-43m)", "Na on Al's site in different crystals"], "results": {"r²SCAN": {"method": {"name": "r²SCAN supercell at one k-point, searched from several starting structures in PBEsol, corrected for its size, and set against HSE06's band edges, with the energies of the states that are stable or nearly so from a larger supercell of 96 atoms", "program": "VASP 6.6.1 for the supercells and the alignment of the band edges, and our DFT code for the host's permittivities, gap in HSE06 and competing phases, with our own scripts for the search, the relaxations and the size correction", "known_error": "As it's run here, against 16 measured levels of s and p elements on a site (12 in Si or Ge), this method was 0.09 eV off on average, or 7% of the gap (34% at worst), where guessing mid-gap is 31% off. That passed our mark. It gave no value for 2 more. The tests of the method as it's run here weren't blind: the calculation, and our rules for which values count, were refined after results on those cases had been seen, though nothing was fitted to them. Localised holes have come out as much as 0.8 eV too deep, which for Zn in Ga₂O₃ was 108% of the measured depth. Formation energies were checked only for 8 interstitial 3d metals in Si, and were 0.43 eV (16%) from measured ones on average, and mostly too low.", "formation_energies": "They are VASP's, all raised by 0.03 eV, which is our DFT code's difference from it on single points at a charge of −2, each with its own elements. That is because VASP's PAW files here are lighter."}, "values": {"host_band_gap_in_HSE06_eV": 2.15, "stable_charges": [0, -1, -2], "transition_levels": [{"charges": "0/-1", "above_valence_band_eV": null, "below_conduction_band_eV": null}, {"charges": "-1/-2", "rests_on": "the carrier's orbital in the distorted cell without it, which avoids self-interaction", "above_valence_band_eV": 0.98, "below_conduction_band_eV": 1.17, "kind": "hole localised at the defect"}], "formation_energy_with_fermi_level_at_valence_band_top_eV": {"+4": 2.86, "+3": 3.12, "+2": 3.2, "0": 2.53, "-1": 2.98, "-2": 3.95}, "formation_energy_with_fermi_level_in_mid_gap_eV": 1.8, "growth_for_these_energies": {"favours_the_defect": "most", "chemical_potentials_from_elements_at_0_K_eV": {"Na": -0.92, "Al": -1.14}, "in_equilibrium_with": ["the phases into which the crystal would decompose, in its place", "solid NaAs from the Materials Project", "solid AlAs from the Materials Project"]}, "unpaired_electrons": {"0": 2, "-1": 1, "-2": 0}, "capture_of_a_carrier": {"charge_before": -1, "captures": "electron", "zero_phonon_line_eV": 1.17, "relaxation_energy_eV": 0.29, "mean_phonon_energy_meV": 26, "huang_rhys_factor": 11.1, "classical_barrier_to_nonradiative_capture_eV": 0.67, "emission_peak_if_radiative_eV": 0.88, "emission_width_at_300_K_eV": 0.3}}, "bader_charges": {"method": "Bader's partition of r²SCAN's density in our DFT code, on VASP's structures and spins, in units of e. They are usually much smaller than formal charges.", "by_the_cell's_charge": {"0": {"guest": 0.79, "atom_that_it_replaces": 2.09, "nearest_neighbours": [{"element": "As", "count": 4, "mean_charge": -1.51, "in_the_perfect_crystal": -1.78}]}, "−2": {"guest": 0.79, "atom_that_it_replaces": 2.09, "nearest_neighbours": [{"element": "As", "count": 4, "mean_charge": -1.72, "in_the_perfect_crystal": -1.78}]}}}, "second_code": {"method": "Our DFT code repeated the stable states in r²SCAN as single points on VASP's structures and spins, with its own PAW files and its own energies of the elements. It then searched each for a lower electronic state, with the spin free and the atoms held. The structures, the band edges, any change in a larger supercell and any hydrogen-like estimate are taken from the first calculation, so those aren't checked. For a localised carrier only the closed shell at its structure was repeated, since its energy is taken from that.", "levels_above_valence_band": {"(−1/−2)": {"VASP_eV": 0.98, "dft_eV": 0.97, "difference_as_percent_of_the_gap": -0.5}}, "formation_energy_from_the_elements_in_mid_gap": {"VASP_eV": 2.0, "dft_eV": 2.02, "difference_as_percent": 1.3}, "search_by_charge": {"0": "It found no state more than 0.05 eV lower.", "−2": "It found no state more than 0.05 eV lower."}}}, "HSE06": {"method": {"name": "HSE06 supercell at one k-point, with the atoms relaxed from where r²SCAN left them after a search in PBEsol, and corrected for its size, with r²SCAN's changes of energy in a larger supercell of 96 atoms", "program": "Our DFT code, after the semilocal runs in VASP 6.6.1, with our own scripts for the search, the relaxations and the size correction", "known_error": "As it's run here, against 18 measured levels of s and p elements on a site (13 in Si or Ge), this method was 0.08 eV off on average, or 9% of the gap (36% at worst), and mostly too high, where guessing mid-gap is 32% off. That passed our mark. The tests of the method as it's run here weren't blind: the calculation, and our rules for which values count, were refined after results on those cases had been seen, though nothing was fitted to them. It usually binds a localised hole less deeply than the study in r²SCAN does."}, "values": {"host_band_gap_eV": 2.15, "stable_charges": [0, -1, -2], "transition_levels": [{"charges": "0/-1", "above_valence_band_eV": 0.52, "below_conduction_band_eV": 1.63}, {"charges": "-1/-2", "above_valence_band_eV": 0.83, "below_conduction_band_eV": 1.32}], "capture_of_a_carrier": {"charge_before": -1, "captures": "electron", "zero_phonon_line_eV": 1.32, "relaxation_energy_eV": 0.32, "mean_phonon_energy_meV": 26, "huang_rhys_factor": 12.1, "classical_barrier_to_nonradiative_capture_eV": 0.78, "emission_peak_if_radiative_eV": 1.0, "emission_width_at_300_K_eV": 0.31}}}, "DD-RSH-CAM": {"method": {"name": "DD-RSH-CAM supercell at one k-point, with the atoms relaxed from where r²SCAN left them after a search in PBEsol, and also from where the other hybrid did, and corrected for its size, with r²SCAN's changes of energy in a larger supercell of 96 atoms", "program": "Our DFT code, after the semilocal runs in VASP 6.6.1, with our own scripts for the search, the relaxations and the size correction", "known_error": "As it's run here, against 16 measured levels of s and p elements on a site (13 in Si or Ge), this method was 0.10 eV off on average, or 10% of the gap (42% at worst), and mostly too high, where guessing mid-gap is 31% off. That passed our mark. It gave no value for 2 more. The tests of the method as it's run here weren't blind: the calculation, and our rules for which values count, were refined after results on those cases had been seen, though nothing was fitted to them. Localised holes have come out over 1 eV too deep, which for Li in MgO is over 150% of the measured depth."}, "values": {"host_band_gap_eV": 2.26, "stable_charges": [0, -1, -2], "further_charges_may_be_stable": true, "transition_levels": [{"charges": "0/-1", "above_valence_band_eV": 0.6, "below_conduction_band_eV": 1.66}, {"charges": "-1/-2", "above_valence_band_eV": 0.91, "below_conduction_band_eV": 1.34}]}}}, "formation_energy_from_the_elements_in_mid_gap": {"about": "The guest comes from its element at 0 K, and any atom that it replaces returns to its own, so no compound limits their chemical potentials. The Fermi level is in the middle of HSE06's gap, and each method has its own lowest charge there. The elements have r²SCAN's structures and magnetic orders in each method, but for weak moments and moves worth under 0.05 eV, and any change that r²SCAN found in a larger supercell is added in each. Unless it's noted otherwise, the r²SCAN and rev-vdW-DF2 values are VASP's, shifted by our DFT code's difference from it on single points in r²SCAN. The HSE06 value comes from the same code and supercells as its levels, with no dispersion forces. The rev-vdW-DF2 value comes from single points in VASP on r²SCAN's structures and spins, at each charge within 0.5 eV of the lowest in r²SCAN. HSE06's and rev-vdW-DF2's formation energies haven't been checked against measurements.", "r²SCAN": {"program": "VASP, shifted towards our DFT code", "charge": -2, "energy_eV": 2.02}, "HSE06": {"program": "our DFT code", "charge": -2, "energy_eV": 2.23, "by_charge_with_fermi_level_at_valence_band_top_eV": {"0": 3.03, "−1": 3.55, "−2": 4.38}}, "rev-vdW-DF2": {"program": "VASP, shifted towards our DFT code", "charge": -2, "energy_eV": 2.1}, "agreement": {"on_the_sign": "they agree", "spread_eV": 0.21, "spread_as_percent_of_the_mean_size": 10}}, "explaining_quantities": {"about": "These are for the first supercell, and the charges that came out stable, except those whose energy is only an estimate. Each functional relaxes from the last one's structure, and stops once it's predicted to gain under 8 meV more (16 in r²SCAN, after its first step), so distances may be a few hundredths of an Å off its own minimum, or still the last one's. One k-point can split bonds that should be equal, by as much as 6% for a soft centre in a narrow gap, and so a splitting of that size doesn't show a real distortion. A guest's move off its site may be false too. Orbitals are Kohn–Sham ones at the supercell's one k-point, which misses the band edges, and count from that functional's own valence-band top with no correction for the cell's charge, so they aren't transition levels. The nearest atoms needn't all be bonded.", "host_band_edges_on_r²SCAN's_structure_with_the_mean_potentials_aligned": {"r²SCAN": {"valence_band_top_eV": 0.0, "conduction_band_bottom_eV": 1.87}, "HSE06": {"valence_band_top_eV": -0.21, "conduction_band_bottom_eV": 1.94}}, "host_static_permittivity_in_r²SCAN_principal_values": [11.2, 11.2, 11.2], "r²SCAN": {"moments_and_shares": "within VASP's atomic spheres", "nearest_atoms_of_the_replaced_atom_Å": {"As": [2.47, 2.47, 2.47, 2.47]}, "by_charge": {"0": {"no_atom_moved_in_this_functional": true, "nearest_atoms_Å": {"As": [2.72, 2.72, 2.73, 2.73]}, "guest_off_its_site_Å": 0.05, "largest_move_of_a_host_atom_Å": 0.31, "the_cell's_moment_μB": 2, "moment_on_the_guest_μB": 0.01, "highest_filled_orbital": {"eV": -0.12, "percent_on_the_guest": 2}, "lowest_empty_orbital": {"eV": 0.23, "percent_on_the_guest": 2}}, "-1": {"nearest_atoms_Å": {"As": [2.68, 2.68, 2.71, 2.74]}, "guest_off_its_site_Å": 0.27, "largest_move_of_a_host_atom_Å": 0.54, "percent_of_the_trapped_carrier_on_the_guest": 2}, "-2": {"nearest_atoms_Å": {"As": [2.66, 2.66, 2.66, 2.66]}, "guest_off_its_site_Å": 0.03, "largest_move_of_a_host_atom_Å": 0.22, "the_cell's_moment_μB": 0, "highest_filled_orbital": {"eV": 0.22, "percent_on_the_guest": 2}, "lowest_empty_orbital": {"eV": 2.33, "percent_on_the_guest": 0}}}}, "HSE06": {"moments_and_shares": "Hirshfeld's and Voronoi's, in our DFT code", "nearest_atoms_of_the_replaced_atom_Å": {"As": [2.47, 2.47, 2.47, 2.47]}, "by_charge": {"0": {"nearest_atoms_Å": {"As": [2.72, 2.72, 2.82, 2.82]}, "guest_off_its_site_Å": 0.27, "largest_move_of_a_host_atom_Å": 0.49, "the_cell's_moment_μB": 2, "moment_on_the_guest_μB": 0.08, "highest_filled_orbital": {"eV": -0.18, "percent_on_the_guest": 5}, "lowest_empty_orbital": {"eV": 0.75, "percent_on_the_guest": 7}}, "-1": {"nearest_atoms_Å": {"As": [2.68, 2.69, 2.71, 2.76]}, "guest_off_its_site_Å": 0.28, "largest_move_of_a_host_atom_Å": 0.56, "the_cell's_moment_μB": 1, "moment_on_the_guest_μB": 0.04, "highest_filled_orbital": {"eV": 0.05, "percent_on_the_guest": 5}, "lowest_empty_orbital": {"eV": 0.76, "percent_on_the_guest": 7}}, "-2": {"nearest_atoms_Å": {"As": [2.66, 2.66, 2.66, 2.66]}, "guest_off_its_site_Å": 0.03, "largest_move_of_a_host_atom_Å": 0.22, "the_cell's_moment_μB": 0, "highest_filled_orbital": {"eV": 0.15, "percent_on_the_guest": 5}, "lowest_empty_orbital": {"eV": 2.63, "percent_on_the_guest": 1}}}}, "DD-RSH-CAM": {"moments_and_shares": "Hirshfeld's and Voronoi's, in our DFT code", "nearest_atoms_of_the_replaced_atom_Å": {"As": [2.47, 2.47, 2.47, 2.47]}, "by_charge": {"+4": {"is_settled": false, "nearest_atoms_Å": {"Al": [2.7, 2.7], "In": [2.72], "As": [2.78, 2.83, 2.84, 2.85, 2.88, 2.91, 2.92]}, "guest_off_its_site_Å": 2.51, "largest_move_of_a_host_atom_Å": 2.21, "the_cell's_moment_μB": 0, "highest_filled_orbital": {"eV": -0.64, "percent_on_the_guest": 1}, "lowest_empty_orbital": {"eV": 1.62, "percent_on_the_guest": 1}}, "+1": {"is_settled": false, "nearest_atoms_Å": {"As": [2.79, 2.8, 2.8, 2.82]}, "guest_off_its_site_Å": 0.08, "largest_move_of_a_host_atom_Å": 0.41, "the_cell's_moment_μB": 3, "moment_on_the_guest_μB": 0.11, "highest_filled_orbital": {"eV": -0.42, "percent_on_the_guest": 3}, "lowest_empty_orbital": {"eV": 0.49, "percent_on_the_guest": 7}}, "0": {"nearest_atoms_Å": {"As": [2.72, 2.72, 2.8, 2.8]}, "guest_off_its_site_Å": 0.28, "largest_move_of_a_host_atom_Å": 0.48, "the_cell's_moment_μB": 2, "moment_on_the_guest_μB": 0.08, "highest_filled_orbital": {"eV": -0.17, "percent_on_the_guest": 5}, "lowest_empty_orbital": {"eV": 0.87, "percent_on_the_guest": 7}}, "-1": {"no_atom_moved_in_this_functional": true, "nearest_atoms_Å": {"As": [2.68, 2.68, 2.71, 2.74]}, "guest_off_its_site_Å": 0.27, "largest_move_of_a_host_atom_Å": 0.54, "the_cell's_moment_μB": 1, "moment_on_the_guest_μB": 0.04, "highest_filled_orbital": {"eV": 0.07, "percent_on_the_guest": 5}, "lowest_empty_orbital": {"eV": 0.85, "percent_on_the_guest": 7}}, "-2": {"nearest_atoms_Å": {"As": [2.66, 2.66, 2.66, 2.66]}, "guest_off_its_site_Å": 0.03, "largest_move_of_a_host_atom_Å": 0.21, "the_cell's_moment_μB": 0, "highest_filled_orbital": {"eV": 0.16, "percent_on_the_guest": 6}, "lowest_empty_orbital": {"eV": 2.73, "percent_on_the_guest": 1}}}}}, "structure": {"host": {"relaxed_in": "r²SCAN", "relaxed_by": "our DFT code", "cell": {"a": 5.781}, "sites": [["In", "1a", 0, 0, 0], ["Al", "3c", 0, 0.5, 0.5], ["As", "4e", 0.2605, 0.2605, 0.2605]], "starting_structure": "an ordered model of a disordered alloy, made by putting other elements into a structure from the Materials Project or the Crystallography Open Database and relaxing it with the learned potential PET-OMat"}, "defect_in_r²SCAN": {"supercell_vectors_Å": [[-5.781, -5.781, 5.781], [-5.781, 5.781, 5.781], [-5.781, 0.0, -11.561]], "the_16_nearest_atoms_from_the_guest_by_charge_Å": {"0": [["As", 1.73, -1.51, -1.46], ["As", -1.71, -1.53, 1.46], ["As", -1.75, 1.47, -1.5], ["As", 1.78, 1.46, 1.48], ["In", 0.04, 2.82, 2.84], ["In", 0.0, 2.82, -2.87], ["In", 0.02, -2.88, -2.85], ["In", 0.03, -2.9, 2.83], ["Al", -2.96, -0.05, 2.9], ["Al", -2.96, 2.91, 0.01], ["Al", 2.99, 2.9, -0.04], ["Al", -2.97, -0.06, -2.94], ["Al", 3.0, -0.06, 2.92], ["Al", 2.99, -0.06, -2.92], ["Al", -2.96, -2.98, 0.01], ["Al", 2.99, -2.98, -0.03]], "-1": [["As", -1.75, 1.6, -1.25], ["As", -1.73, -1.28, 1.59], ["As", 1.54, 1.57, 1.58], ["As", 1.72, -1.52, -1.49], ["In", -0.19, -2.78, -2.75], ["Al", 2.88, 0.19, -2.78], ["Al", 2.9, -2.83, 0.19], ["In", -0.19, 3.05, -2.68], ["In", -0.17, -2.7, 3.04], ["Al", -3.07, 0.23, -2.71], ["Al", -3.08, -2.74, 0.26], ["Al", 2.81, 3.08, 0.21], ["Al", 2.81, 0.2, 3.09], ["In", -0.06, 3.0, 3.0], ["Al", -3.04, 0.09, 3.06], ["Al", -3.04, 3.07, 0.13]], "-2": [["As", -1.66, 1.45, -1.48], ["As", -1.63, -1.52, 1.45], ["As", 1.65, -1.51, -1.45], ["As", 1.69, 1.45, 1.47], ["In", 0.06, 2.84, 2.86], ["In", -0.03, 2.85, -2.87], ["In", -0.03, -2.93, 2.87], ["Al", -2.92, -0.1, 2.88], ["In", 0.06, -2.92, -2.87], ["Al", -2.92, 2.89, -0.05], ["Al", 2.94, -0.1, -2.88], ["Al", -2.92, 0.01, -2.91], ["Al", 2.95, 2.89, 0.04], ["Al", 2.94, 0.01, 2.91], ["Al", -2.93, -2.97, 0.06], ["Al", 2.95, -2.96, -0.07]]}}}, "notes": {"on all the methods": ["Charges from +4 to −2 were calculated, in a supercell of 48 atoms whose images lie 10.0 Å apart. There, at one mean-value k-point, away from Γ, VASP relaxed 89 defect structures with PBEsol, and then, with r²SCAN, the best at each charge that the defect held. A relaxation stops, often at its first step in the second functional, once it is predicted to gain under 4 meV more in the first or 8 meV in the second (16 after its first step), and that gain is counted. One that runs out of steps may have up to 50 meV left. The size correction (after Kumagai and Oba) uses a static permittivity of 11.2. Of the structures in PBEsol, 52 began from random distortions, at charges of +4, +1, 0, −1 and −2, and four of these came to no usable end. Where PBEsol left other forms near the best there, the lowest few were relaxed in r²SCAN too. Last, six in PBEsol began from the best structure of a nearby charge. That stage found no clearly lower state that is counted.", "Only the nearest neighbours are listed, so longer bonds may be left out.", "Every value leaves out spin–orbit coupling, which in r²SCAN narrows the host's gap by 0.10 eV (5%).", "The host was relaxed with its symmetry kept. On a coarser k-mesh that both codes took, VASP's gap with the supercell's PAW files differs from our DFT code's in HSE06 by +0.001 eV (+0.0%), and in DD-RSH-CAM by +0.015 eV (+0.7%).", "DD-RSH-CAM's share of exact exchange comes from the electronic permittivity in r²SCAN, and wasn't made self-consistent. Fitted to the screening in the random-phase approximation on r²SCAN's bands, its inverse range is 1.19 Å⁻¹.", "The search can still miss a lower structure. In 91 settled defects of a random sample, twelve further random starting structures at each charge that they held lowered the least energy at some Fermi level by over 0.1 eV in 11, in r²SCAN's first supercell. The median of those falls was 0.4 eV (17% of the gap), and the largest 1.9 eV. Counting unstable charges too, 27 of 424 states fell by over 0.1 eV. This record's values include no such further random structures.", "To scale any error here, 0.1 eV is 4.6% of this crystal's gap in HSE06. The tests and other runs of ours that the methods' notes cite mostly used earlier builds of the programs."], "on r²SCAN": ["Aligned by the mean electrostatic potential, HSE06's valence-band top lies 0.21 eV below r²SCAN's, and its conduction-band bottom 0.07 eV above r²SCAN's, whose gap is 1.87 eV with the supercell's settings. Unless it is said below, a deep level stays put while those edges move, so its depth changes by that edge's shift.", "With r²SCAN, VASP also relaxed the states that are stable or nearly so in a larger supercell, of 96 atoms whose images lie 14.2 Å apart, and corrected them likewise. That changed their energies by −0.11 eV at +1, −0.06 eV at 0, −0.01 eV at −1 with the hole trapped and +0.05 eV at −2. One more state was run in that cell, but at a charge of −1 in a form that isn't r²SCAN's stable one, a carrier that was held in the first cell didn't stay localised there by our test, which can be too strict, so its energy is less sure. The results include those changes, while the structures and the relaxation that follows a capture are the first cell's. Any other charge takes the change of the nearest one that was repeated without a trapped carrier. Counting from the valence-band top, the first cell alone gave (0/−1) unsettled at 0.40 eV; (−1/−2) at 0.92 eV.", "The level (0/−1) isn't settled, since if the localised hole comes out too deep, it comes out too near the valence band. The crossing (0/−2) doesn't depend on that, and lies 0.71 eV above the valence-band top. At the level (−1/−2) the hole is localised on a single As (one with 2 Al, 1 In and 1 Na neighbours). Its energy is taken from the orbital that it empties, in the distorted cell with that orbital filled, since r²SCAN would spread it out, and moves with the valence-band top from r²SCAN to HSE06. No positive state was found to be stable in the gap (though the crossing (+1/0) lies only 0.13 eV inside the valence band).", "At a charge of −2, it has 4 As at 2.66 Å, where Al had 4 As at 2.47 Å. At a charge of 0, with two unpaired electrons and 64% of the atoms' spin on four As, it has 4 As at 2.73 Å, where Al had 4 As at 2.47 Å. At a charge of −1 the defect has the localised hole. 54% of its orbital is on one As, with 14% in all on two more As, up to 4.4 Å away. The first As's 2 bonds to Al, of 2.39 Å, lengthen by 0.04 Å, its bond to In, of 2.56 Å, lengthens by 0.06 Å, and its bond to Na, of 2.66 Å, lengthens by 0.08 Å. The As moves 0.28 Å relative to those neighbours.", "At a charge of +4 it or the atoms near it can rearrange, but the best such structure that was found misses being stable by 0.33 eV where it comes nearest: it has 2 Al at 2.70 Å, 1 In at 2.71 Å and 7 As at 2.76 to 2.93 Å, where Al had 4 As at 2.47 Å, and lies 2.5 Å off the site, and one As atom has moved 2.2 Å towards the defect's site, and two As have formed a bond of 2.55 Å.", "These energies put the crystal 11 meV per atom above its competing phases of other formulas, which is within the functional's error, so it is taken as level with them, which narrows the chemical potentials' range or fixes them.", "At a charge of −1 the defect can capture an electron from the conduction-band bottom, which frees 1.17 eV. The atoms then move, by 4.2 amu^½ Å in mass-weighted distance, and give 0.29 eV to phonons, so the emission peaks at 0.88 eV. Of that relaxation, 0.06 eV is the correction for the cell's size, mostly for the ions' polarisation beyond it. The motion and its forces are only those within the cell. By the forces that set off that motion, the phonons' mean energy is 26 meV, and so the Huang–Rhys factor is 11. That makes the band 0.21 eV wide at half its height in the cold, and 0.30 eV at 300 K. The two states' parabolas cross 0.67 eV up, which is the classical barrier to capture without light. Any error in HSE06's gap passes into these energies. Stiff modes rule the phonons' mean energy, so the Huang–Rhys factor is a lower bound. In our tests of an earlier version of this method in GaN, emission peaks were 0.15 to 0.9 eV too low, or 4 to 26% of its gap.", "These numbers aren't settled, and are only for information. With the Fermi level at the valence-band top, the formation energy came out at 2.65 eV at a charge of +1. Counted from the valence-band top, the runs put the level (0/−1) at 0.45 eV.", "With the Fermi level less than 0.17 eV below the conduction-band bottom its energy is below zero, so it would form until it had pushed the Fermi level back.", "At a charge of +2, where it isn't stable, the last carriers may be the band's own, which only so small a cell holds near the defect. The size correction reaches 1.7 eV in the first supercell, so the energy at a charge of +4 is less sure. The charge −1 is stable by only 0.27 eV, which is within this method's error, so it may not be stable at all.", "The chemical potentials rest on energies at 0 K in r²SCAN, by our DFT code, of the elements, the host and any competing phases, each relaxed within its symmetry and searched for lower magnetic states in small cells. Those phases were picked from lists of known and predicted crystals by earlier calculations and learned potentials' estimates, so one may have been missed. Unmeasured cells that seem to be only the host with a little of the guest weren't counted.", "The formation energy depends only on the difference between the two chemical potentials, and other pairs may give the same."], "on HSE06": ["Our DFT code then relaxed the perfect cell and eleven of the defect's structures in HSE06, on the same lattice. The perfect cell's atoms moved by up to 0.01 Å, which gained 0.00 eV, and the defect's structures were given the same moves beforehand. The valence-band top and the gap of 2.15 eV are HSE06's by our DFT code for the crystal's own cell, whose atoms were relaxed likewise, but on a k-mesh and with its symmetry kept. That hardly changed the gap.", "At each structure's end our DFT code searched for a lower electronic state, with the net spin free. The atoms were held in that search, so it can miss a state that is lower only once they have moved. At a charge of +2 it found a state 0.05 eV lower, with a net moment of 0.0 μB, which isn't counted, since the host's atoms take moments in it.", "With r²SCAN, VASP also relaxed the states that are stable or nearly so in a larger supercell, of 96 atoms whose images lie 14.2 Å apart, and corrected them likewise. That changed their energies by −0.11 eV at +1, −0.06 eV at 0, −0.01 eV at −1 and +0.05 eV at −2. One more state was run in that cell, but at a charge of −1 in a form that isn't r²SCAN's stable one, a carrier that was held in the first cell didn't stay localised there by our test, which can be too strict, so its energy is less sure. HSE06 wasn't run in that cell, and its energies at those charges are given the same changes. Any other charge takes the change of the nearest one that was repeated without a trapped carrier. Where its own hole is spread and not trapped, that state takes the change of the one without it.", "As the Fermi level rises through the gap, the defect's charge goes from 0 to −1, then −2. (0/−1) lies 0.52 eV above the valence-band top and 1.63 eV below the conduction-band bottom. (−1/−2) lies 0.83 eV above the valence-band top and 1.32 eV below the conduction-band bottom. No positive state was found to be stable in the gap (though the crossing (+1/0) lies only 0.01 eV inside the valence band).", "Counting from the valence-band top, the study from r²SCAN's energies, in the same gap, has (0/−1) unsettled at 0.45 eV; (−1/−2) at 0.98 eV. That study's energy at a charge of −1 isn't plain r²SCAN's, whose self-interaction tends to spread a carrier. The trapped hole's energy is taken from its orbital, as calculated in the same structure without that carrier.", "At a charge of −2, it has 4 As at 2.66 Å, where Al had 4 As at 2.47 Å. At a charge of −1, with one unpaired electron and 55% of the atoms' spin on one As, it has 4 As at 2.68 to 2.76 Å, where Al had 4 As at 2.47 Å, and lies 0.3 Å off the site. At a charge of 0, with two unpaired electrons and 54% of the atoms' spin on two As, it has 4 As at 2.72 to 2.82 Å, where Al had 4 As at 2.47 Å, and lies 0.3 Å off the site.", "At a charge of +4 it can rearrange, but the best such structure that was found misses being stable by 0.11 eV where it comes nearest: it has 2 Al at 2.70 Å, 1 In at 2.72 Å and 7 As at 2.77 to 2.92 Å, where Al had 4 As at 2.47 Å, and lies 2.5 Å off the site, and one As atom has moved 2.2 Å towards the defect's site, and two As have formed a bond of 2.53 Å.", "The defect's own relaxation in HSE06 gained 0.01 eV at +4, 0.01 eV at +3, 0.02 eV at +2, 0.01 eV at +1, 0.09 eV at 0, 0.01 eV at −1 and 0.01 eV at −2. With self-interaction taken out, the study in r²SCAN traps a hole 0.98 eV from the valence-band top, at a charge of −1. Methods can differ by half an eV or more on such a carrier, even on one structure.", "At a charge of −1 the defect can capture an electron from the conduction-band bottom, which frees 1.32 eV. The atoms then move, by 4.5 amu^½ Å in mass-weighted distance, and give 0.32 eV to phonons, so the emission peaks at 1.00 eV. Of that relaxation, 0.06 eV is the correction for the cell's size, mostly for the ions' polarisation beyond it. The motion and its forces are only those within the cell. By the forces that set off that motion, the phonons' mean energy is 26 meV, and so the Huang–Rhys factor is 12. That makes the band 0.22 eV wide at half its height in the cold, and 0.31 eV at 300 K. The two states' parabolas cross 0.78 eV up, which is the classical barrier to capture without light. Any error in HSE06's gap passes into these energies. Stiff modes rule the phonons' mean energy, so the Huang–Rhys factor is a lower bound. This hybrid's light, as it's calculated here, wasn't checked against measurement. In r²SCAN a carrier at a charge of −1 didn't stay localised in the larger supercell. The hybrid wasn't run there, so the first cell's small size may be what holds its own, and this capture's numbers are less sure.", "The search can miss holes that are trapped on separate anions, and the hybrid was given a further start for them only where its notes say so, on one choice of atoms. So a state with several holes may lie lower than any here, by some tenths of an eV or more, which would move or add levels on the valence band's side."], "on DD-RSH-CAM": ["Our DFT code then relaxed the perfect cell and twelve of the defect's structures in DD-RSH-CAM, on the same lattice. The perfect cell's atoms hardly moved. The valence-band top and the gap of 2.26 eV are DD-RSH-CAM's by our DFT code for the crystal's own cell, whose atoms were relaxed likewise, but on a k-mesh and with its symmetry kept. That hardly changed the gap. DD-RSH-CAM's share of exact exchange falls from 100% at short range to 11% at long range, which is the inverse of the crystal's electronic permittivity, and is half way between at 0.4 Å.", "A charge of +1 or +4 isn't counted, since its last carriers may belong to the host, and stay near the defect only in so small a cell. But it may be a real state of the defect.", "At each structure's end our DFT code searched for a lower electronic state, with the net spin free. The atoms were held in that search, so it can miss a state that is lower only once they have moved. At a charge of +2 the state that counts is that search's, with opposed moments and no net spin, and lies 0.05 eV below the state with two unpaired electrons from which the search began, which is part of its gain on relaxing.", "At a charge of +2 the defect was also relaxed from the structure and spin that it has in HSE06, which gave no clearly lower state that it holds tightly.", "With r²SCAN, VASP also relaxed the states that are stable or nearly so in a larger supercell, of 96 atoms whose images lie 14.2 Å apart, and corrected them likewise. That changed their energies by −0.11 eV at +1, −0.06 eV at 0, −0.01 eV at −1 and +0.05 eV at −2. One more state was run in that cell, but at a charge of −1 in a form that isn't r²SCAN's stable one, a carrier that was held in the first cell didn't stay localised there by our test, which can be too strict, so its energy is less sure. DD-RSH-CAM wasn't run in that cell, and its energies at those charges are given the same changes. Any other charge takes the change of the nearest one that was repeated without a trapped carrier. Where its own hole is spread and not trapped, that state takes the change of the one without it.", "As the Fermi level rises through the gap, the defect's charge seems to go from +4 to +1, then 0, then −1, then −2. (+4/+1) isn't settled, and came out 0.02 eV above the valence-band top and 2.23 eV below the conduction-band bottom.", "Counting from the valence-band top, the study from r²SCAN's energies, in HSE06's gap of 2.2 eV, has (0/−1) unsettled at 0.45 eV; (−1/−2) at 0.98 eV. That puts (−1/−2) 1.17 eV below HSE06's conduction-band bottom. That study's energy at a charge of −1 isn't plain r²SCAN's, whose self-interaction tends to spread a carrier. The trapped hole's energy is taken from its orbital, as calculated in the same structure without that carrier.", "At a charge of −2, it has 4 As at 2.66 Å, where Al had 4 As at 2.47 Å. At a charge of −1, with one unpaired electron and 52% of the atoms' spin on one As, it has 4 As at 2.68 to 2.74 Å, where Al had 4 As at 2.47 Å, and lies 0.3 Å off the site. At a charge of 0, with two unpaired electrons and 53% of the atoms' spin on two As, it has 4 As at 2.72 to 2.80 Å, where Al had 4 As at 2.47 Å, and lies 0.3 Å off the site. At a charge of +1, with three unpaired electrons and 61% of the atoms' spin on four As, it has 4 As at 2.79 to 2.82 Å, where Al had 4 As at 2.47 Å. At a charge of +4, it has 2 Al at 2.70 Å, 1 In at 2.72 Å and 7 As at 2.78 to 2.92 Å, where Al had 4 As at 2.47 Å, and lies 2.5 Å off the site, and one As atom has moved 2.2 Å towards the defect's site, and two As have formed a bond of 2.53 Å.", "The defect's own relaxation in DD-RSH-CAM gained 0.01 eV at +4, 0.01 eV at +3, 0.06 eV at +2, 0.01 eV at +1, 0.07 eV at 0, 0.00 eV at −1 and 0.00 eV at −2. With self-interaction taken out, the study in r²SCAN traps a hole 0.98 eV from the valence-band top, at a charge of −1. Methods can differ by half an eV or more on such a carrier, even on one structure.", "Of that relaxation, 0.05 eV is the correction for the cell's size, mostly for the ions' polarisation beyond it. The motion and its forces are only those within the cell. By the forces that set off that motion, the phonons' mean energy is 26 meV, and so the Huang–Rhys factor is 10. That makes the band 0.20 eV wide at half its height in the cold, and 0.29 eV at 300 K. The two states' parabolas cross 1.1 eV up, which is the classical barrier to capture without light. Any error in DD-RSH-CAM's gap passes into these energies. Stiff modes rule the phonons' mean energy, so the Huang–Rhys factor is a lower bound. This hybrid's light, as it's calculated here, wasn't checked against measurement. In r²SCAN a carrier at a charge of −1 didn't stay localised in the larger supercell. The hybrid wasn't run there, so the first cell's small size may be what holds its own, and this capture's numbers are less sure.", "That near the valence-band top, and at so high a charge, (+4/+1) may not lie in the gap at all, given the error of the correction for the cell's size.", "The search can miss holes that are trapped on separate anions, and the hybrid was given a further start for them only where its notes say so, on one choice of atoms. So a state with several holes may lie lower than any here, by some tenths of an eV or more, which would move or add levels on the valence band's side.", "At a charge of +4 it has moved so far that it is really an interstitial beside a vacancy.", "This Na has no valence electron left to give once the defect's charge is −2, so at +4 the further holes are on the host's atoms."]}, "run_times": ["HSE06 single point, with a search for lower states, in our DFT code, 2 runs (48 atoms): 80 to 124 s each on 8 vCPUs (AMD EPYC).", "HSE06 relaxation, with a search for lower states, in our DFT code, 12 runs (48 atoms): 80 to 1,772 s each on 8 vCPUs (AMD EPYC, Intel Xeon).", "HSE06 band edges of the host in our DFT code, 2 runs (8 atoms): 7 to 12 s each on 16 vCPUs (AMD EPYC).", "HSE06 relaxation of the host's own cell in our DFT code (8 atoms): 13 s on 8 vCPUs (AMD EPYC).", "DD-RSH-CAM single point, with a search for lower states, in our DFT code, 2 runs (48 atoms): 121 to 132 s each on 8 vCPUs (AMD EPYC, Intel Xeon).", "DD-RSH-CAM relaxation, with a search for lower states, in our DFT code, 13 runs (48 atoms): 56 to 2,210 s each on 8 vCPUs (AMD EPYC, Intel Xeon).", "DD-RSH-CAM band edges of the host in our DFT code, 2 runs (8 atoms): 8 to 15 s each on 16 vCPUs (AMD EPYC).", "DD-RSH-CAM relaxation of the host's own cell in our DFT code (8 atoms): 19 s on 8 vCPUs (AMD EPYC).", "HSE06 single point of a reference in our DFT code, 2 runs (1 atoms): 11 to 14 s each on 8 vCPUs (AMD EPYC).", "r²SCAN single point, with a search for lower states, in our DFT code, 4 runs (48 atoms): 37 to 90 s each on 8 vCPUs (AMD EPYC, Intel Xeon).", "r²SCAN single point of a reference in our DFT code, 2 runs (1 atoms): 2 to 5 s each on 8 vCPUs (AMD EPYC, Intel Xeon)."]}